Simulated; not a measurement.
{"formula": "Ca3YV4O12", "space_group": "Pm", "property": "surface energy and work function", "of": {"face": "(1 0 0)", "terminations": ["2 O, with O at 0.71 Å beneath it as cut", "2 O, with O at 0.64 Å, CaYV2 at 1.04 Å, O at 1.44 Å, 2 O at 2.11 Å, 2 O at 2.62 Å and O at 3.21 Å beneath it as cut"]}, "method": {"name": "r²SCAN on a slab", "program": "dft", "known_error": "In our r²SCAN tests on four faces of Fe and Ni, work functions were 0.25 to 1.0 eV too low, and Fe's mean surface energy matched measurement; other magnets' are untested."}, "notes": ["The slab was started in the crystal's magnetic order, and no other was tried at the face.", "The surface stress is rough: in our test on one face of a metal, it went from 0.8 to 1.9 N/m with the mesh and the thickness.", "The moments are sizes, for each element's outermost atoms, however deep those lie. Each is within a sphere whose radius is about 0.4 of its atom's shortest bond, so a change in that bond at the face changes the value by that alone.", "The cut breaks 9.8 Ca–O (2.30 to 2.57 Å), 9.8 V–O (1.98 to 2.00 Å) and 4.9 Y–O (2.48 Å) bonds per nm², for the two new faces together.", "The slab's two sides differ, so its energy and stress are their means, and any pair of numbers is in the order of the terminations.", "The slab's atoms weren't shaken in DFT, so any distortion that orders the orbitals at the face may have been missed. In our tests with a U on six faces whose ions have a choice of orbitals, shaking lowered two surface energies, by 12 and 23%.", "The slab is bare and stoichiometric. A learned potential (PET-OMat) chose its cut and starting positions, from which r²SCAN relaxed it, with its middle held. A reconstruction may have been missed, and no other thickness was tried.", "The remaining notes are on the crystal's structure and ground state.", "Without a U, r²SCAN can turn an insulating oxide or halide with moments into a metal.", "r²SCAN can give a metal moments that are too large, or that the real one lacks, and can choose the wrong order."], "caution": "Some of these results are doubtful; see the notes after them.", "values": {"mean_surface_energy_J_per_m2": 1.31, "work_function_eV": [3.75, 3.54], "mean_tensile_surface_stress_averaged_over_directions_N_per_m": 0.2, "outer_atoms_move_out_from_slab_middle_A": [{"O": -0.1}, {"O": -0.07}], "moment_within_spheres_of_topmost_atoms_μB": [{"V": 0.64}, {"V": 0.66}], "their_moment_within_spheres_in_the_crystal_μB": [{"V": 0.89}, {"V": 0.93}]}, "structure": {"cell": {"a": 5.279, "b": 7.624, "c": 5.362, "beta": 90.19}, "sites": [["Ca", "1a", 0, 0, 0], ["Ca", "1a", 0.4866, 0, 0.4969], ["Ca", "1b", 0.504, 0.5, 0.5832], ["Y", "1b", 0.9832, 0.5, 0.0926], ["V", "2c", 0.4911, 0.2474, 0.0375], ["V", "2c", 0.9969, 0.2475, 0.5406], ["O", "1a", 0.568, 0, 0.0605], ["O", "1a", 0.9189, 0, 0.5615], ["O", "1b", 0.0705, 0.5, 0.5138], ["O", "1b", 0.4044, 0.5, 0.0211], ["O", "2c", 0.1965, 0.2155, 0.2538], ["O", "2c", 0.2934, 0.2124, 0.7549], ["O", "2c", 0.7025, 0.2931, 0.3195], ["O", "2c", 0.797, 0.2944, 0.8298]], "relaxed_in": "r²SCAN", "starting_structure": "a guess, made by putting other elements into another crystal's structure, and relaxing or resizing it with learned potentials", "slab": {"atoms": 40, "thickness_A": 10.6, "surface_cell": {"a": 5.36, "b": 7.62, "gamma": 90.0}}}, "ground_state": {"method": "r²SCAN", "program": "dft", "energy_above_hull_meV_per_atom": 0, "magnetic_order": "antiferromagnetic"}, "notes_on_the_results": {"notes": ["In r²SCAN+U (U = 1 eV on V) the crystal is a metal. Here it's relaxed and cut without the U, which our slabs keep only for closed shells, or for magnets with a clear gap. The slab's d or f electrons may still have settled in other orbitals than the crystal's, which isn't checked directly.", "Another cut of this face gives 1.35 J/m², as the mean of its two sides.", "The remaining notes are on the crystal's structure and ground state.", "Against the structure on which the magnetic orders were first compared, the lowest one's relaxation strains the crystal by up to 1.3% and shifts atoms by up to 0.05 Å."]}, "run_times": {"this_property": ["The learned potential PET-OMat, first guess at the structure, which DFT may not use (20 atoms): 11 s on 4 vCPUs (Intel Xeon).", "The learned potential PET-OMat, screening and relaxations of candidate slabs, 4 runs (at most 96 atoms): from 87 s (1 face) to 5.7 min (13 faces) on 16 vCPUs (AMD EPYC), summing to 14 min.", "r²SCAN relaxation in a fixed cell, 5 runs (40 atoms, spin-polarised, cell with vacuum): from 3.8 min (35 k-points, 7 steps) to 7.0 min (49 k-points, 11 steps) on 16 vCPUs (AMD EPYC), summing to 24 min.", "r²SCAN single point, 8 runs (spin-polarised): from 3.5 min (20 atoms, 1,144 k-points) to 7.4 min (40 atoms, 121 k-points, cell with vacuum) on 16 vCPUs (AMD EPYC), summing to 40 min.", "r²SCAN single point with band energies, 3 runs (40 atoms, 88 k-points, bands at 29 k-points, spin-polarised, cell with vacuum): 5.9 to 11 min each on 16 vCPUs, summing to 23 min.", "Together these used 27 vCPU-hours.", "These runs were for 5 cuts of its faces together."]}}